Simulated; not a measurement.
{"title": "The residual resistivity of RhSi (MnP type) with C between the sites, 6.0 for each 100 of all its sites", "composition, at.%": {"Si": 47.2, "Rh": 47.2, "C": 5.7}, "the perfect crystal": "RhSi (MnP type), Pnma (62)", "series": ["The residual resistivity of RhSi (MnP type) with C between the sites", "The residual resistivity of RhSi (MnP type) with defects, about 6 for each 100 of all the crystal's sites", "The residual resistivity of conductors with C between the sites, about 6 for each 100 of all the crystal's sites"], "method": "The Kubo–Greenwood formula, summed by our own script on the levels and velocities of plane-wave PAW DFT in VASP 6.6.1, in r²SCAN, PBEsol and LDA, all on structures that PBEsol relaxed at 520 eV on 2×2×2 k-points. Each method has one self-consistent run on each cell, on 8 other inequivalent k-points, at 400 eV, with a Gaussian smearing of 0.1 eV and the PBE PAW datasets C, Si and Rh. The runs have no spin, and no moments were tried. A periodic cell conducts perfectly by itself, so each one's conductivity, as a mean over directions, was summed with an added scattering rate η of 0.1 to 0.5 eV (a Lorentzian's half width), and fitted to 1/(ρ + aη) + cη. The result is the cells' mean ρ, and the extrapolation is our own. The atoms are at rest, so it leaves out phonons, as well as grain boundaries, surfaces, spin–orbit coupling and localisation beyond the cell.", "structures found by": "Three supercells of different shapes each had 100 Si and 100 Rh sites. In each, 12 C atoms were put at random, but at least 2.45 Å apart, on images of one place. That place is the lowest that the learned potential PET-MAD found for a lone one, by relaxing it from 8 holes and points between neighbours. Each cell was shaken and relaxed on PET-MAD, and PBEsol then relaxed its atoms and its cell. The disorder is frozen in, and wasn't annealed. We didn't calculate whether the crystal would hold so much, or would hold it in this form, so a real film may instead have other defects, clusters or a second phase.", "our tests": "We compared about 680 of our results with about 3 defects for each 100 sites, in PBEsol, with the dilute limit by another method and program, which they needn't match exactly. In hosts with ample carriers, about 530 defects with no spin gave a median of 0.99 times that limit, with four fifths between 0.78 and 1.22 times, and all between 0.3 and 2.5. Another 70 weak scatterers, whose limit is under 5 µΩ·cm, gave 0.8 to 2.3 times, and 34 that were run with spin 0.2 to 1.9. In semimetals and other hosts with few carriers, 46 gave 0.1 to 3.3 times. That leaves out the cases that we call unresolved and ten whose guests lay in another place, and no larger amount was compared. The functionals share these errors, so their spread is no bound on them.", "lab check": "This method narrowly passed its lab check on crystals. r²SCAN (or PBEsol, for three with moments) was off by a factor of 1.32 on average, where our limit for passing is 1.35, against the measured residual resistivities of 21 crystals with 2 to 26% of vacancies or solutes. It gave 0.6 to 1.3 times the measured value, but 3.5 times for one nitride whose perfect crystal is unstable. It put in the right order all ten pairs that differ only in amount, and whose measured values differ by over 20%. None had interstitials or exchanged atoms, and none was of NiAl, TiN, Ru, Mo, Rh or Ir.", "doubts": ["The perfect crystal should give zero, but gives 27 µΩ·cm in r²SCAN, 33 µΩ·cm in PBEsol and 33 µΩ·cm in LDA, as the fit can take low transitions between a crystal's own bands for scattering. This value may be too high by about as much.", "Some of these results are doubtful; see the notes after them."], "results": {"r²SCAN": {"the same from each cell alone, µΩ·cm": [207, 197, 285], "the same from η of 0.2 to 0.6 eV, µΩ·cm": 253, "the same for the perfect crystal, which should give zero, µΩ·cm": 27.4, "states at the Fermi level, per eV and atom": 0.27, "the perfect crystal's states there": 0.26}, "PBEsol": {"the same from each cell alone, µΩ·cm": [204, 198, 269], "the same from η of 0.2 to 0.6 eV, µΩ·cm": 246, "the same for the perfect crystal, which should give zero, µΩ·cm": 32.6, "states at the Fermi level, per eV and atom": 0.29, "the perfect crystal's states there": 0.28}, "LDA": {"the same from each cell alone, µΩ·cm": [203, 197, 265], "the same from η of 0.2 to 0.6 eV, µΩ·cm": 243, "the same for the perfect crystal, which should give zero, µΩ·cm": 32.6, "states at the Fermi level, per eV and atom": 0.3, "the perfect crystal's states there": 0.28}}, "the methods' range, as % of their mean": 4, "the resistivity over the number of defects for each 100 of all the sites, µΩ·cm": {"r²SCAN": 38, "PBEsol": 37, "LDA": 37}, "each element's rough share of the states at the Fermi level within the atoms' spheres, in r²SCAN, %": {"Si": 12, "Rh": 81, "C": 7}, "the relaxed cells, in PBEsol": {"density, g/cm³": 7.73, "the perfect crystal's density, g/cm³": 8.05, "swelling over the perfect crystal with as many sites, % by volume (unsure by 0.5 points or more)": 5.2, "a guest's mean number of host atoms within 1.25 times its distance from the second nearest": {"Si": 2.0, "Rh": 3.0}, "the largest principal strain of any cell against the perfect crystal, at equal volumes, % (unsure by up to 2 points)": 8.9, "rms move of the atoms from their sites, Å": 0.17, "shortest and typical distance from an atom of the first element to the nearest of the second, Å": {"C–C": [3.01, 4.25], "C–Rh": [1.89, 1.96], "C–Si": [1.81, 1.87], "Rh–Rh": [2.74, 2.81], "Rh–Si": [2.31, 2.37], "Si–Si": [2.51, 2.68]}}, "the first cell": {"vectors, Å": [[-5.496, 13.588, 0.018], [-10.987, -6.802, -6.094], [-5.508, -3.385, 12.197]], "atoms, Å": [["C", -10.79, 5.92, 0.87], ["C", -16.38, -4.54, 6.92], ["C", -16.32, -0.82, 7.02], ["C", -10.8, -0.88, 7.06], ["C", -16.25, 2.88, 7.01], ["C", -5.69, 7.67, -0.93], ["C", -8.4, 4.23, 3.9], ["C", -13.89, 7.69, -2.13], ["C", -13.52, -7.85, 2.13], ["C", -13.57, -4.04, 2.19], ["C", -16.81, 4.1, -0.86], ["C", -5.65, -2.53, 5.18], ["Si", -7.23, -2.42, -0.24], ["Si", -14.49, -4.29, 6.52], ["Si", -10.07, -2.57, -2.63], ["Si", -12.07, -4.34, 8.76], ["Si", -7.24, 0.79, -0.48], ["Si", -14.47, -0.87, 6.59], ["Si", -9.94, 0.79, -2.55], ["Si", -12.01, -0.89, 8.67], ["Si", -12.78, 0.89, 5.7], ["Si", -14.66, 2.42, 0.45], ["Si", -15.48, 0.85, 3.55], ["Si", -12.07, 2.41, 2.7], ["Si", -7.23, 4.12, -0.44], ["Si", -14.41, 2.65, 6.65], ["Si", -10.0, 4.24, -2.5], ["Si", -12.11, 2.62, 8.72], ["Si", -12.68, 4.34, 5.66], ["Si", -14.69, 5.89, 0.52], ["Si", -15.45, 4.2, 3.5], ["Si", -12.06, 5.94, 2.52], ["Si", -7.54, 7.74, -0.55], ["Si", -14.7, 6.06, 6.46], ["Si", -9.93, 7.79, -2.44], ["Si", -11.96, 6.02, 8.73], ["Si", -12.79, 7.59, 5.68], ["Si", -9.27, -4.09, 0.59], ["Si", -9.98, -5.97, 3.41], ["Si", -12.11, 9.4, 2.59], ["Si", -7.23, 11.17, -0.29], ["Si", -9.25, -4.37, 6.44], ["Si", -9.98, -5.85, 9.54], ["Si", -11.98, 9.31, 8.75], ["Si", -7.52, -2.6, 5.56], ["Si", -9.27, -0.8, 0.41], ["Si", -9.97, -2.46, 3.61], ["Si", -6.49, -0.77, 2.65], ["Si", -1.74, 0.79, -0.39], ["Si", -8.96, -0.81, 6.7], ["Si", -10.0, -2.64, 9.6], ["Si", -6.52, -0.92, 8.64], ["Si", -7.21, 0.93, 5.82], ["Si", -9.19, 2.42, 0.38], ["Si", -10.02, 0.82, 3.48], ["Si", -6.45, 2.47, 2.59], ["Si", -7.33, 0.72, 11.65], ["Si", -9.23, 2.61, 6.57], ["Si", -9.88, 0.82, 9.61], ["Si", -6.45, 2.63, 8.71], ["Si", -7.2, 4.29, 5.64], ["Si", -8.95, 5.86, 0.47], ["Si", -10.3, 4.22, 3.57], ["Si", -6.45, 5.95, 2.48], ["Si", -18.35, -2.53, 5.63], ["Si", -9.29, 5.98, 6.57], ["Si", -9.94, 4.28, 9.61], ["Si", -17.5, -0.8, 2.67], ["Si", -7.22, 7.58, 5.75], ["Si", -9.19, 9.52, 0.47], ["Si", -10.01, 7.66, 3.34], ["Si", -6.47, 9.31, 2.53], ["Si", -18.35, 0.91, 5.66], ["Si", -9.29, 9.11, 6.4], ["Si", -9.93, 7.75, 9.55], ["Si", -17.41, 2.48, 2.7], ["Si", -7.65, 10.95, 5.48], ["Si", -3.74, -0.84, 0.46], ["Si", -4.44, -2.54, 3.57], ["Si", -17.52, 5.99, -3.42], ["Si", -18.22, 4.31, 5.69], ["Si", -3.76, -0.88, 6.6], ["Si", -4.55, -2.66, 9.51], ["Si", -17.18, 5.87, 2.52], ["Si", -12.73, -5.86, -0.44], ["Si", -3.76, 2.46, 0.36], ["Si", -4.49, 0.95, 3.43], ["Si", -12.11, -4.33, -3.34], ["Si", -12.77, -6.03, 5.59], ["Si", -14.8, -4.1, 0.51], ["Si", -15.61, -6.02, 3.56], ["Si", -11.69, -4.18, 2.57], ["Si", -12.75, -2.47, -0.41], ["Si", -3.68, 5.84, 0.47], ["Si", -4.55, 4.24, 3.46], ["Si", -12.06, -1.04, -3.52], ["Si", -12.73, -2.6, 5.61], ["Si", -14.8, -0.74, 0.32], ["Si", -15.56, -2.46, 3.54], ["Si", -11.95, -0.74, 2.73], ["Si", -12.74, 0.81, -0.48], ["Si", -14.67, 2.62, -5.58], ["Si", -15.41, 0.77, -2.75], ["Si", -12.0, 2.54, -3.49], ["Si", -12.74, 4.1, -0.39], ["Si", -20.21, 2.63, 6.59], ["Si", -15.5, 4.15, -2.55], ["Si", -11.95, 6.15, -3.45], ["Si", -12.76, 7.75, -0.48], ["Si", -14.72, -7.76, 6.43], ["Si", -10.2, -5.88, -2.56], ["Si", -6.51, -4.01, -3.32], ["Rh", -13.79, -6.08, 7.88], ["Rh", -8.3, -1.0, -1.84], ["Rh", -11.01, -3.01, -4.9], ["Rh", -5.52, -0.91, -1.19], ["Rh", -13.71, -2.6, 7.97], ["Rh", -8.26, 2.52, -1.86], ["Rh", -16.51, -2.69, 7.39], ["Rh", -5.5, 2.56, -1.32], ["Rh", -13.72, 0.75, 1.88], ["Rh", -13.77, 2.59, 4.34], ["Rh", -16.45, 0.82, 1.27], ["Rh", -11.04, 2.47, 4.92], ["Rh", -13.7, 0.84, 8.01], ["Rh", -8.29, 5.85, -1.81], ["Rh", -16.48, 1.03, 7.46], ["Rh", -5.5, 5.75, -1.19], ["Rh", -13.7, 4.16, 1.84], ["Rh", -13.77, 5.95, 4.23], ["Rh", -16.42, 4.07, 1.15], ["Rh", -11.02, 6.1, 4.81], ["Rh", -13.73, 4.48, 8.03], ["Rh", -8.25, 9.6, -1.79], ["Rh", -16.46, 4.75, 7.41], ["Rh", -11.0, 6.22, 11.03], ["Rh", -13.69, 7.65, 1.76], ["Rh", -8.32, -4.37, 4.19], ["Rh", -10.92, -5.91, 1.18], ["Rh", -11.1, 9.11, 4.83], ["Rh", -13.71, 7.66, 7.92], ["Rh", -8.26, -4.24, 10.38], ["Rh", -11.0, -5.92, 7.27], ["Rh", -10.99, 9.3, 11.04], ["Rh", -8.23, -2.37, 1.97], ["Rh", -8.27, -0.66, 4.38], ["Rh", -10.99, -2.35, 1.26], ["Rh", -5.55, -0.58, 4.92], ["Rh", -8.22, -2.74, 7.87], ["Rh", -8.27, -1.01, 10.27], ["Rh", -10.96, -2.84, 7.29], ["Rh", -16.52, -7.81, 4.82], ["Rh", -8.22, 0.8, 1.83], ["Rh", -8.29, 2.35, 4.3], ["Rh", -10.97, 0.89, 1.21], ["Rh", -5.55, 2.51, 4.9], ["Rh", -8.16, 0.99, 8.01], ["Rh", -8.24, 2.58, 10.38], ["Rh", -10.93, 1.08, 7.37], ["Rh", -16.49, -4.27, 4.9], ["Rh", -8.22, 4.11, 1.88], ["Rh", -8.28, 6.13, 4.2], ["Rh", -10.94, 3.97, 1.25], ["Rh", -5.55, 6.02, 4.8], ["Rh", -8.23, 4.3, 7.87], ["Rh", -8.28, 5.98, 10.38], ["Rh", -10.98, 4.22, 7.37], ["Rh", -16.53, -0.81, 4.97], ["Rh", -8.19, 7.71, 1.73], ["Rh", -8.28, 9.1, 4.18], ["Rh", -10.94, 7.86, 1.16], ["Rh", -16.49, 2.21, -1.25], ["Rh", -8.2, 7.71, 7.96], ["Rh", -19.22, 2.64, 4.31], ["Rh", -10.98, 7.64, 7.32], ["Rh", -16.49, 2.61, 4.97], ["Rh", -8.2, 11.11, 1.95], ["Rh", -2.81, -0.7, 4.33], ["Rh", -5.46, -2.53, 1.36], ["Rh", -16.52, 6.02, -1.09], ["Rh", -19.19, 3.85, 1.71], ["Rh", -13.77, -7.74, 4.17], ["Rh", -5.48, -2.6, 7.22], ["Rh", -16.52, 5.96, 4.8], ["Rh", -2.73, 0.87, 1.87], ["Rh", -13.8, -4.18, -1.72], ["Rh", -5.47, 0.82, 1.18], ["Rh", -11.05, -4.17, -1.11], ["Rh", -13.71, -5.93, 1.79], ["Rh", -13.78, -4.24, 4.22], ["Rh", -5.43, 0.87, 7.4], ["Rh", -11.05, -4.31, 4.82], ["Rh", -2.76, 4.11, 1.79], ["Rh", -13.79, -0.89, -1.87], ["Rh", -5.48, 4.15, 1.21], ["Rh", -11.04, -0.88, -1.27], ["Rh", -13.73, -2.16, 1.86], ["Rh", -13.78, -0.83, 4.36], ["Rh", -16.47, -2.44, 1.24], ["Rh", -11.02, -0.8, 5.01], ["Rh", -13.69, 0.82, -4.32], ["Rh", -13.75, 2.57, -1.85], ["Rh", -5.44, 7.65, 1.1], ["Rh", -11.0, 2.49, -1.26], ["Rh", -13.7, 4.31, -4.27], ["Rh", -13.78, 5.73, -1.77], ["Rh", -5.46, 11.13, 1.36], ["Rh", -11.03, 6.01, -1.17], ["Rh", -13.66, 7.72, -4.17], ["Rh", -8.31, -3.94, -1.71], ["Rh", -10.95, -5.91, -4.82], ["Rh", -11.03, 9.53, -1.14]]}, "notes_on_the_results": {"doubts": ["The perfect crystal has few or slow carriers, which so few k-points sample poorly, so with few or weak defects the value may be off severalfold.", "A cell changed its shape by 9%, which a film's surroundings might not allow. So it may no longer have the named structure."]}, "run_times": ["relaxations with the learned potential PET-MAD, and not DFT, 5 runs (57 to 212 atoms): 24 to 82 s each on 4 vCPUs (AMD EPYC, Intel Xeon).", "PBEsol relaxation, in VASP, 4 runs (200 to 212 atoms): 2,346 to 6,326 s each on 32 vCPUs (AMD EPYC, Intel Xeon).", "r²SCAN single point with optical matrix elements, in VASP, 6 runs (200 to 212 atoms): 1,534 to 2,404 s each on 32 vCPUs (AMD EPYC, Intel Xeon).", "PBEsol single point with optical matrix elements, in VASP, 6 runs (200 to 212 atoms): 780 to 2,120 s each on 32 vCPUs (AMD EPYC, Intel Xeon).", "LDA single point with optical matrix elements, in VASP, 6 runs (200 to 212 atoms): 818 to 1,906 s each on 32 vCPUs (AMD EPYC, Intel Xeon)."]}